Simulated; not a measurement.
{"formula": "Th2Rh6B", "space_group": "Fm-3m", "property": "magnetic ground state among collinear orders", "method": {"name": "r²SCAN", "program": "dft", "known_error": "On metals with no moment on V to Ni or in an f shell in our tests, it told rightly whether a magnet has a net moment or is an antiferromagnet in 4 of 7, gave moments to 7 of 18 that have no magnetic order, and made weak magnets' moments several times too large. Its competing phases and elements may have used any of our builds. Put on one zero, their energies agreed within 0.13 meV per atom in nine of ten, but about one magnetic run in fifty ended in another state."}, "notes": ["The moments are spins alone, and a site's is that within a sphere whose radius is about 0.4 of its atom's shortest bond.", "The polarisation is averaged over about 0.1 eV.", "The values leave out spin–orbit coupling."], "caution": "Some of these results are doubtful; see the notes after them.", "values": {"magnetic_order": "ferromagnetic", "kind_of_order_is_decided_in_this_method": false, "net_moment_μB_per_formula_unit": 0.98, "magnetisation_T": 0.079, "site_moments_μB": {"Th": -0.03, "Rh": 0.17}, "spin_polarisation_at_fermi_level_percent": 0, "list_of_orders": [{"order": "parallel spins", "energy_meV_per_magnetic_atom": 0}, {"order": "no moments", "energy_meV_per_magnetic_atom": 1.6}]}, "structure": {"cell": {"a": 8.339}, "sites": [["Th", "8c", 0.25, 0.25, 0.25], ["Rh", "24e", 0.2546, 0, 0], ["B", "4a", 0, 0, 0]], "relaxed_in": "r²SCAN", "starting_structure": "a calculated one from the Open Quantum Materials Database"}, "ground_state": {"method": "r²SCAN", "program": "dft", "energy_above_hull_meV_per_atom": 0}, "notes_on_the_results": {"notes": ["By their coarse meshes of k-points, the list's energies can be several meV off.", "The magnetic order is undecided, since the lowest states are too close to rank with confidence. One of them has no moments, and the values are for another. DFT often gives a metal weak moments that the real one lacks, so this one's may not be real.", "This is the lowest state found from seven collinear starts. The list's distances and energies, per Rh, are from rougher runs with fewer k-points, on the structure relaxed from parallel spins. With the full k-points, and relaxed only where that promised a gain, the best other state lies 1.5 meV per Rh higher.", "Its states at the Fermi level have no value with spin–orbit coupling, since the ground state and the further runs with it and without it don't all have the same net moment, which may or may not be the coupling's doing."]}}